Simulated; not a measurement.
{"formula": "HfTiFe", "space_group": "Imma", "property": "magnetic ground state among collinear orders", "method": {"name": "r²SCAN", "program": "dft", "known_error": "On metals of V to Ni other than oxides and halides in our tests, it told rightly whether a magnet has a net moment or is an antiferromagnet in 82 of 96, made strong magnets' net moments 14% too large on average, and gave moments to 13 of 22 that have no magnetic order. Its competing phases and elements may have used any of our builds. Put on one zero, their energies agreed within 0.13 meV per atom in nine of ten, but about one magnetic run in fifty ended in another state."}, "notes": ["The moments are spins alone, and a site's is that within a sphere whose radius is about 0.4 of its atom's shortest bond.", "The values with spin–orbit coupling rest on a further run, with no atom moved and the spins started along c. All the others leave it out.", "The polarisation is averaged over about 0.1 eV.", "Moments that are too large can reverse the polarisation's sign, as they do in iron.", "r²SCAN puts the magnetic metals Cr, Fe and Co too low in energy beside many of their compounds, so one that has been made can seem unstable, most of all where that element is among its competing phases.", "In our tests r²SCAN made most magnetic metals' net moments too large, a few by over half. A weak moment can be several times too large, and even a large one may not be real."], "caution": "Some of these results are doubtful; see the notes after them.", "structure": {"cell": {"a": 5.159, "b": 5.413, "c": 7.045}, "sites": [["Hf", "4e", 0, 0.25, 0.6175], ["Ti", "4a", 0, 0, 0], ["Fe", "4c", 0.25, 0.25, 0.25]], "relaxed_in": "r²SCAN", "starting_structure": "a calculated one from the Alexandria database"}, "values": {"magnetic_order": "ferrimagnetic", "kind_of_order_is_decided_in_this_method": true, "net_moment_μB_per_formula_unit": 0.23, "magnetisation_T": 0.056, "site_moments_μB": {"Hf": -0.36, "Ti": -0.65, "Fe": 2.01}, "spin_polarisation_at_fermi_level_percent": 34, "with_spin_orbit": {"sizes_of_spin_moments_μB": {"Hf": 0.35, "Ti": 0.64, "Fe": 2.01}, "net_spin_moment_μB_per_formula_unit": 0.27}, "without_it_on_the_same_k_points": {"sizes_of_spin_moments_μB": {"Hf": 0.36, "Ti": 0.65, "Fe": 2.02}, "net_spin_moment_μB_per_formula_unit": 0.25}, "list_of_orders": [{"order": "parallel spins on Fe with Ti opposed", "energy_meV_per_magnetic_atom": 0}, {"order": "spins opposed in all of the Fe–Ti pairs at 2.57 Å, none of the Fe–Fe pairs at 2.58 Å and 1/4 at 4.44 Å (0.7 μB on only 3/4 of the Ti)", "energy_meV_per_magnetic_atom": 31}, {"order": "spins opposed in all of the Fe–Ti pairs at 2.57 Å, none of the Fe–Fe pairs at 2.58 Å and half at 4.44 Å (0.7 μB on only half of the Ti)", "energy_meV_per_magnetic_atom": 72}]}, "ground_state": {"method": "r²SCAN", "program": "dft", "energy_above_hull_meV_per_atom": 20}, "notes_on_the_results": {"notes": ["By their coarse meshes of k-points, the list's energies can be several meV off.", "This is the lowest state found from 17 collinear starts. The list's distances and energies, per Fe, are from rougher runs with fewer k-points, on the structure relaxed from parallel spins. With the two compared states relaxed and with the full k-points, the best other state of short period whose large spins aren't parallel (spins opposed in all of the Fe–Ti pairs at 2.57 Å, none of Fe–Fe at 2.58 Å and half at 4.44 Å) lies 65 meV per Fe higher. An order that turns over less often, as with two layers up and two down, or unevenly, as with one spin in four, lies closer to parallel spins, at +30 meV per Fe with the full k-points, but isn't counted as the best other state. The list leaves out further states, from +88 up."]}}